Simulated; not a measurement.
{"formula": "CsK2CoH6", "space_group": "R-3", "property": "refractive index and optical absorption", "method": {"name": "r²SCAN by independent particles, moved to HSE06's gap, without excitons, local fields, phonons or spin–orbit coupling", "program": "dft"}, "notes": ["The onsets share the error of HSE06's gap. In our tests on eight compounds of Cr, Fe, Co or Ni without moments, HSE06's gap was always wider than the measured one, by 0.5 to 2.3 eV, about as much as it lay above plain r²SCAN's.", "Coordinates of k are in the reciprocal axes of the conventional cell.", "The remaining notes are on the crystal's structure and ground state.", "The gap in r²SCAN is typically 20 to 30% too narrow, by our tests."], "caution": "Some of these results are doubtful; see the notes after them.", "structure": {"cell": {"a": 6.167, "c": 14.044}, "sites": [["Cs", "3a", 0, 0, 0], ["K", "6c", 0, 0, 0.2597], ["Co", "3b", 0, 0, 0.5], ["H", "18f", 0.021, 0.2152, 0.5637]], "relaxed_in": "r²SCAN", "starting_structure": "a calculated one from the Alexandria database"}, "values": {"refractive_index_at_long_wavelengths": 1.76, "electronic_permittivity": 3.09, "refractive_index_at_589_nm": 1.79, "refractive_index_at_589_nm_by_polarisation": {"across c": 1.8, "along c": 1.79}, "birefringence_at_long_wavelengths": 0.008, "birefringence_at_589_nm": 0.01, "abbe_number": 29, "onset_of_direct_absorption_at_1_per_μm_eV": 4.52, "onset_above_band_gap_eV": 0.25, "onset_of_direct_absorption_at_10_per_μm_eV": 5.93, "direct_absorption_at_589_nm_per_μm": 0, "efficiency_of_an_ideal_solar_cell_0.5_μm_thick_by_direct_absorption_percent": 0.0}, "ground_state": {"method": "r²SCAN", "program": "dft", "energy_above_hull_meV_per_atom": 37, "magnetic_order": "none"}, "notes_on_the_results": {"notes": ["The shift to HSE06's gap, of 1.71 eV, is probably set by d or f levels. It would then be false for the other transitions, and this spectrum far from the real one.", "Every transition is moved up by 1.71 eV, which makes the least direct gap 4.28 eV, as in HSE06. That is also its band gap, to within 0.02 eV.", "The transition across r²SCAN's least direct gap, at the zone-boundary point k = (0, 0.5, 1), is forbidden or nearly so: its Kane energy 2|p|²/m is under 0.01 eV. The first transition at that point whose mean Kane energy is 1 eV or more lies 1.67 eV higher.", "The polarisations' onsets lie close together: their spread, from where one reaches 1 per μm to where all do, is 0.01 eV.", "Up to 11 eV, the mean ε₂, smoothed by 0.1 eV, has peaks of 6.4 at 6.9 eV and 2.4 at 9.7 eV.", "If this gap lies between the filled and the empty d levels of Co, HSE06 may overstate it, since in pyrite it sets such levels over 1 eV farther apart than GW does (Zhang and Jiang, 2021, Front. Chem. 9, 747972). The onsets would then be too high, and the index too low."], "on_the_method": {"known_error": "In our test on pyrite, in which so large a shift was set by d levels, this method put the edge of absorption over 1 eV too high."}}, "run_times": {"this_property": ["HSE06 single point with band energies (10 atoms, 4×4×4 k-mesh, bands at 1 k-point): 22 s on 16 vCPUs (Intel Xeon).", "r²SCAN single point with independent-particle optics (10 atoms, 5×5×5 k-mesh, 63 bands, k·p interpolation between the k-points): 31 s on 4 vCPUs (Intel Xeon).", "r²SCAN single point with independent-particle optics (10 atoms, 5×5×5 k-mesh, 1 k-point for the optics, 22 empty bands): 12 s on 4 vCPUs (Intel Xeon).", "Together these used 8.7 vCPU-minutes."]}}